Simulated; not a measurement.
{"formula": "WNi14Al", "space_group": "P4/mmm", "property": "electric field gradients and quadrupole couplings", "method": {"name": "r²SCAN", "program": "our DFT code", "known_error": "In our tests on 74 crystals, none a known magnet or with a U, 83 quadrupole couplings lay typically 10% from the measured ones, but small ones can be far off, and in four salts with nearly degenerate d orbitals Fe's Mössbauer splittings were mostly 1.6 to 3 times too large."}, "notes": ["The gradients are for atoms at rest. Vzz is the tensor's principal value of largest size. A coupling is the size of eQVzz/h, for the isotope's tabulated quadrupole moment Q (Stone, IAEA, INDC(NDS)-0833, 2021). A site's number counts its element's sites in the structure's order.", "Spin–orbit coupling is left out, which can move the gradients at and beside W. In our tests it moved some heavy elements' by next to nothing, and Bi's in Bi₂Se₃ by over half.", "We haven't compared a gradient at W with measurement, so the known error doesn't cover it.", "The gradients are those of the magnetic state, whose order, uneven filling of the orbitals or slight distortion can give a site a gradient or an asymmetry that the structure's symmetry forbids. Where it makes a site's atoms differ, the largest is given. An NQR line leaves out the hyperfine field of that order, which would split it.", "The remaining notes are on the crystal's structure and ground state.", "r²SCAN can give a metal moments that are too large, or that the real one lacks, and can choose the wrong order."], "caution": "Some of these results are doubtful; see the notes after them.", "structure": {"cell": {"a": 4.986, "c": 7.02}, "sites": [["W", "1a", 0, 0, 0], ["Ni", "1b", 0, 0, 0.5], ["Ni", "1d", 0.5, 0.5, 0.5], ["Ni", "2e", 0, 0.5, 0.5], ["Ni", "2f", 0, 0.5, 0], ["Ni", "8r", 0.2506, 0.2506, 0.2543], ["Al", "1c", 0.5, 0.5, 0]], "relaxed_in": "r²SCAN", "starting_structure": "a calculated one from the Alexandria database"}, "values": {"sites": {"W": {"Vzz_1e21_V_per_m2": -4.18, "asymmetry": 0.0}, "Ni1": {"Vzz_1e21_V_per_m2": 2.66, "asymmetry": 0.0, "isotope": "61Ni", "quadrupole_coupling_size_MHz": 10.4, "highest_NQR_line_MHz": 5.21}, "Ni2": {"Vzz_1e21_V_per_m2": -2.48, "asymmetry": 0.0, "isotope": "61Ni", "quadrupole_coupling_size_MHz": 9.71, "highest_NQR_line_MHz": 4.85}, "Ni3": {"Vzz_1e21_V_per_m2": -2.19, "asymmetry": 0.09, "isotope": "61Ni", "quadrupole_coupling_size_MHz": 8.58, "highest_NQR_line_MHz": 4.29}, "Ni4": {"Vzz_1e21_V_per_m2": 2.97, "asymmetry": 0.95, "isotope": "61Ni", "quadrupole_coupling_size_MHz": 11.6, "highest_NQR_line_MHz": 6.64}, "Ni5": {"Vzz_1e21_V_per_m2": 0.71, "asymmetry": 0.38, "isotope": "61Ni", "quadrupole_coupling_size_MHz": 2.8, "highest_NQR_line_MHz": 1.43}, "Al": {"Vzz_1e21_V_per_m2": -0.22, "asymmetry": 0.0, "Vzz_axis": "along c", "isotope": "27Al", "quadrupole_coupling_size_MHz": 0.789, "highest_NQR_line_MHz": 0.237}}}, "ground_state": {"method": "r²SCAN", "program": "our DFT code", "energy_above_hull_meV_per_atom": 31, "magnetic_order": "ferromagnetic"}, "notes_on_the_results": {"notes": ["By Löwdin's projections, Al's p orbital along the axis of Vzz holds 0.93 electrons, and the two across it 0.91 each on average. These counts move charge from anions to cations, so they compare only between sites with like neighbours, and to about 0.03 electron. In our tests an imbalance of under 0.2 electron followed the gradient poorly.", "The gradient at Ni1, Ni2, Ni3, Ni4 and Ni5 is less sure than the known error says. In our repeats of gradients over 0.3 × 10²¹ V/m² that passed our other checks, our DFT code's and VASP's sizes differed by over a quarter at 17 of 48 sites of Ni and 12 of 44 of Ir, against 4% of all others.", "At W, Ni1, Ni2, Ni3, Ni4 and Ni5, a coarser mesh of k-points may change the gradient by up to a quarter, or by 0.04 × 10²¹ V/m² where it is small.", "Where the asymmetry is near 1, Vzz's sign and axis say little."]}, "run_times": {"this_property": ["Our DFT code, r²SCAN single point with electric field gradients, 2 runs (16 atoms, spin-polarised): 60 s (1,134 k-points) and 71 s (490 k-points) on 16 vCPUs.", "Our DFT code, r²SCAN single point (16 atoms, 1,176 k-points, spin-polarised): 5.1 min on 16 vCPUs (Intel Xeon).", "Together these used 1.9 vCPU-hours."]}}